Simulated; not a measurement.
{"formula": "GdRh2", "space_group": "Fd-3m", "property": "the formation energy and the cohesive energy", "method": {"name": "the RPA on formation and cohesion, starting from the crystal as relaxed in r²SCAN", "program": "VASP 6.6.1", "as_run": ["VASP calculated the energy by the RPA, with exact exchange, on r²SCAN's orbitals, for the structure that r²SCAN relaxed, and moved no atom."], "by_quantity": ["formation energy: RPA"], "in_general": "Exact exchange plus correlation in the random-phase approximation (RPA), on r²SCAN's orbitals, for the relaxed crystal, its elements and most free atoms, without vibrations. It takes metals and magnets. In our tests it missed 41 measured formation enthalpies by 0.05 eV per atom on average, and r²SCAN by 0.07. Twelve light insulators' cohesive energies were 0.1 to 0.4 eV per atom below the measurements in Goldzak et al. (2022). VASP gives the exchange and correlation energies. In a second check, our DFT code repeats them for the crystal and most elements, but no free atom. Our own scripts combine and extrapolate runs with several cutoffs, k-meshes, boxes and frozen cores.", "caveats": ["In our two tests on magnetic alloys the RPA was no surer than r²SCAN: both came within 0.02 eV per atom of CoPt's measured formation enthalpy, and bound FePt about 0.1 too strongly.", "The error is judged from the changes with the k-mesh and from tests against a second program. It leaves out the RPA's own error.", "The RPA's orbitals, r²SCAN's and not PBEsol's, were chosen here partly because they matched measured energies and volumes slightly better, in tests that may have included this crystal."]}, "notes": ["VASP calculated the energy by the RPA, with exact exchange, on r²SCAN's orbitals, for the structure that r²SCAN relaxed, and moved no atom.", "In our two tests on magnetic alloys the RPA was no surer than r²SCAN: both came within 0.02 eV per atom of CoPt's measured formation enthalpy, and bound FePt about 0.1 too strongly.", "The error is judged from the changes with the k-mesh and from tests against a second program. It leaves out the RPA's own error. The calculations went as far as 64 k-points for GdRh₂, with reduced cutoffs on the finest mesh."], "caution": "Some of these results are doubtful; see the notes after them.", "structure": {"origin_choice": 2, "cell": {"a": 7.523}, "sites": [["Gd", "8a", 0.125, 0.125, 0.125], ["Rh", "16d", 0.5, 0.5, 0.5]], "relaxed_in": "r²SCAN", "starting_structure": "a calculated one from the Materials Project"}, "values": {"formation_energy_by_the_RPA_in_eV_per_atom": -0.7, "cohesive_energy_by_the_RPA_in_eV_per_atom": null}, "notes_on_the_results": {"notes": ["Formation energy by the RPA: −0.70 ± 0.05 eV per atom, from ferromagnetic hcp Gd (space group P6_3/mmc) and fcc Rh (space group Fm-3m), whose energies were found beforehand. VASP has no atomic dataset made for the empty states of Eu, Gd or Yb, and the error has a rough allowance for that. In our tests on four of their compounds, none with trivalent Eu or Yb, two programs' RPA formation energies differed by up to 0.05 eV per atom. Solid Gd and Rh are as r²SCAN+rVV10 relaxed them.", "r²SCAN itself gives a formation energy of −0.736 eV per atom.", "There is no cohesive energy by the RPA, since this set-up has no energy for a free atom of Gd. r²SCAN itself gives a cohesive energy of 5.70 eV per atom.", "GdRh₂ was run with spin, in the magnetic order that it was relaxed in, and r²SCAN's orbitals give it up to 6.5 μB on an atom."], "on_the_method": {"caveats": ["VASP has no atomic dataset made for the empty states of Eu, Gd or Yb, and the error has a rough allowance for that. In our tests on four of their compounds, none with trivalent Eu or Yb, two programs' RPA formation energies differed by up to 0.05 eV per atom."], "uncertainty_of_the_calculation": {"formation energy": "0.05 eV per atom"}}}, "run_times": {"this_calculation": ["Choice of k-meshes: 2 s on 4 vCPUs (AMD EPYC).", "VASP, r²SCAN ground state, 2 runs (6 atoms, spin-polarised): 32 s (3×3×3 k-mesh) and 6.9 min (12×12×12 k-mesh) on 16 vCPUs (AMD EPYC).", "VASP, RPA@r²SCAN total energy with its ground state (6 atoms, 3×3×3 k-mesh, 540 eV cutoff, all bands, 360 eV response cutoff, spin-polarised): 2.6 h on 32 vCPUs (Intel Xeon).", "VASP, RPA@r²SCAN total energy at reduced cutoffs with its ground state, 3 runs (6 atoms, 400 eV cutoff, bands to 205 eV, 140 eV response cutoff, spin-polarised): from 5.9 min (3×3×3 k-mesh) to 20 min (4×4×4 k-mesh) on 32 vCPUs, summing to 34 min.", "Together these used 105 vCPU-hours."]}}